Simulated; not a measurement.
{"formula": "NiCo4S8", "space_group": "F-43m", "property": "magnetocrystalline anisotropy and orbital moments", "method": {"name": "r²SCAN with spin–orbit coupling, in the projected form, by second variation, summed by tetrahedra", "program": "dft", "known_error": "On 20 ferromagnetic metals in our tests, given their measured structures and orders, it had the measured easy direction for 16 and the anisotropy constant within a factor of two for 10, but another order can reverse its sign. r²SCAN has no unique form for spins that can tilt. On 60 random magnets with small cells, in the DFT code but with smearing, older PAW data and coarser k-meshes, the spin–orbit part in its multicollinear form, which we trust less, differed from the projected form's by a median of 21%, and had the other sign for 6. In the projected form, second variation came within 10% of self-consistent runs for 56 of the 58 of those that had both."}, "notes": ["In the calculated order, spins are opposed in half of the Ni–Ni pairs at 6.59 Å and in all at 9.32 Å. The real crystal's pattern can be another.", "The anisotropy is for 0 K, and includes the dipolar energy. We haven't tested the orbital moments against measurements.", "An element's sites are numbered as they come in the structure.", "The remaining notes are on the crystal's structure and ground state.", "Without a U, r²SCAN can turn an insulating sulfide or selenide with moments into a metal, as r²SCAN did GaV₄S₈ in our tests, though most such metals had no gap in HSE06 either."], "caution": "The crystal's structure or ground state is in some doubt; see the notes after the results.", "values": {"anisotropy_constant_MJ_per_m3": -0.046, "anisotropy_energy_meV_per_magnetic_atom": -0.058, "easy_plane_at_right_angles_to": "[1 −1 1]", "direction_is_clear_of_the_k_point_error": true, "orbital_moments_μB": {"spins along [1 −1 1]": {"Ni": 0.049}, "spins along [110]": {"Ni": 0.049}}}, "structure": {"cell": {"a": 9.316}, "sites": [["Ni", "4a", 0, 0, 0], ["Co", "16e", 0.3782, 0.3782, 0.3782], ["S", "16e", 0.134, 0.134, 0.134], ["S", "16e", 0.6146, 0.6146, 0.6146]], "relaxed_in": "r²SCAN", "starting_structure": "a calculated one from the Alexandria database"}, "ground_state": {"method": "r²SCAN", "program": "dft", "energy_above_hull_meV_per_atom": 52, "magnetic_order": "antiferromagnetic", "kind_of_order_is_decided_in_this_method": false}, "notes_on_the_results": {"notes": ["Spin–orbit coupling is added to the collinear state by second variation. In r²SCAN the spin moments within atomic spheres are Ni ±0.58; Co ±0.04 and 0.00; S1 ±0.03 μB.", "The spins lie in the plane at right angles to [1 −1 1]. Along [1 −1 1] they cost 0.058 meV per magnetic atom more, so K = −0.046 MJ/m³, to within about 0.016 from the k-points and how they are summed. The order has less symmetry than the crystal, and this is for the domain whose spins are reversed by the shortest step along [101] and kept by that along [011].", "In meV per magnetic atom, the energy along [110] less that along [1 −1 1] is made of −0.0282 from spin–orbit coupling in second variation with smearing, −0.0293 from removing the smearing and −0.0010 from the dipolar fields between the atoms (without a sample's shape). Half the change in each element's spin–orbit energy is Ni +0.0119, Co −0.0164, S −0.0235. That splits what two elements cause together equally between them, and would add up to the first part if second order were exact. The shares leave out what removing the smearing adds, so they are at best a rough guide to which element causes the anisotropy.", "Orbital moments are means over a site's atoms, projected on orthogonalised (Löwdin) atomic orbitals, in second variation, and positive where parallel to the atom's spin.", "The dipolar part is summed over the spin density of the run without spin–orbit coupling. It leaves out each atom's field on itself, taking an atom to be all the points that lie nearest to it.", "In its projected form, r²SCAN sees the spin density only along the direction that is being tested, so a tilt of the spins away from that direction has no exchange field.", "The finest k-mesh has 864 points. The directions' energies are summed on it by tetrahedra, which have no smearing but converge more slowly with the k-mesh. The density, the spin and orbital moments and the elements' shares have a Gaussian smearing of 0.1 eV. The PAW data and the cutoff, of 561 eV, are the defaults of the DFT code.", "The remaining notes are on the crystal's structure and ground state.", "The magnetic order is undecided, since the lowest states are too close to rank with confidence. Only some starts reach its moments, and DFT often gives such a metal moments that the real one lacks, so this one's may not be real."]}, "run_times": {"this_property": ["r²SCAN single point (26 atoms, 108 k-points, spin-polarised): 75 s on 8 vCPUs (Intel Xeon).", "NumPy and SciPy, dipolar sum over the spin density: 26 s on 8 vCPUs (Intel Xeon).", "r²SCAN single point with force-theorem magnetic anisotropy, continued from the converged state (26 atoms, 108 k-points, 864-point k-mesh for the non-self-consistent bands, spin-polarised): 10 min on 8 vCPUs (Intel Xeon).", "Together these used 97 vCPU-minutes."]}}